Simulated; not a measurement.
{"subject": "Segregation of Ti to the coincidence interface of Rh(111) with Ti(0001)", "series": ["Guests at the coincidence interface of Rh(111) with Ti(0001), in which the guest changes", "Ti at the interfaces of Rh (fcc), in which the other material or the faces that meet changes"], "method": "Plane-wave PAW r²SCAN, at a cutoff of 450 eV, with no spin–orbit coupling, zero-point energy or entropy. The periodic cell has 148 sites and one guest for every 1.00 nm² of the interface, 10.7 Å from its images. Its size is fixed, and its second interface, whose atoms are held, is 13.2 Å away across the Rh. The learned potential PET-MAD proposed forms at the interface from 27 starts. r²SCAN relaxed 7 of those forms, mostly the likeliest to be lowest. The perfect crystal, in a cell of 108 sites, was searched likewise. The starts had the guest both on sites and in holes, and an atom that it replaces goes to the perfect crystal. A guest beside a vacancy wasn't tried, and a large one may lie lower there. Nor was it tried on the sites of the Ti or inside that, where it may lie lower. Relaxations ran to 0.015 eV/Å, looser than the program's default, on 4 k-points with a Gaussian smearing of 0.25 eV. Each energy is a single point on 25 k-points, at a smearing of 0.15 eV, with a search for lower electronic states, extrapolated to no smearing. In those the program solves a few k-points and interpolates to the rest, which isn't its default, and the search's trials take a coarser mesh. The other cells' meshes are about as dense. The other methods are such single points on r²SCAN's lowest structures, scaled to their own volume of Rh: PBEsol (360 eV, lengths × 0.9943) and RPBE (360 eV, lengths × 1.0142). Neighbours are an element's atoms up to 1.25 times as far as its nearest. A Bader charge is left out where the program warned that the basins are ill-defined. A segregation energy is a form's energy less that of the guest's lowest form in the perfect crystal, so a negative one means that the interface binds it. Whether the guest would dissolve or precipitate isn't tested.", "known_errors": "In our tests on 6 cases at interfaces, twice the area moved the lowest segregation energy by 0.04 eV on average (8% of the mean size, and at most 0.11 eV), and the change in the work of separation by 0.07 eV on average (8% of the mean size, and at most 0.18 eV). Harder searches on other potentials found a form over 0.05 eV lower, in the bulk or at the interface, in none of 20 random cases, and on the faces in 4 of 20. None of those tests had a compound wire or SiO2. ", "lab_check": "Too few measurements could be compared to pass or fail our segregation energies at interfaces. Against the only one, a loosely measured enthalpy at Al's interface with Al₂O₃, r²SCAN bound the guest too weakly, by 57% of the measured size.", "clean_interface": {"method": "r²SCAN", "surface_cells_of_wire_and_partner": [16, 13], "angle_between_their_shortest_lattice_vectors_deg": 13.9, "wire_strain_percent": 0, "partner_principal_strains_percent": [1.6, 1.6], "wire_thickness_A": 13.2, "partner_thickness_A": 9.0, "wire_atoms_in_a_full_layer": 16, "wire_atoms_added_at_the_interface": 0, "wires_outer_layers": [{"atoms": 16, "spacing_from_the_partners_first_layer_A": 2.08}], "pairs_across_the_interface": {"Rh-Ti": {"shortest_A": 2.28, "within_3.62_A": {"pairs_per_nm2": 54.0, "mean_A": 2.86}}}, "work_of_separation_J_m2": 5.47, "work_of_parting_one_layer_within_the_wire_J_m2": 3.25, "found_by": "learned potentials' searches over translations and the number of the wire's atoms, with the lowest forms relaxed in r²SCAN. The orientation and termination were chosen, and the interface was kept sharp."}, "in_the_perfect_crystal": [{"form": "in place of Rh", "r²SCAN": {"site_without_the_guest": {"neighbours": "12 Rh at a mean 2.69 Å", "Voronoi_volume_A3": 13.7}, "guest_to_neighbours_A": {"Rh": [2.67, 2.68, 2.68, 2.68, 2.68, 2.68, 2.68, 2.68, 2.68, 2.68, 2.68, 2.68]}, "guest_Voronoi_volume_A3": 13.5, "largest_move_of_the_host_A": 0.03, "guest_Bader_charge_e": 1.55, "guest_Hirshfeld_moment_muB": 0.0}, "PBEsol": {"guest_Hirshfeld_moment_muB": 0.0}, "RPBE": {"guest_Hirshfeld_moment_muB": 0.0}}], "at_the_interface": [{"form": "in place of Rh, 3.3 Å from the plane", "such_places_per_nm2": 3.0, "r²SCAN": {"site_without_the_guest": {"neighbours": "12 Rh at a mean 2.71 Å", "Voronoi_volume_A3": 14.0}, "guest_to_neighbours_A": {"Rh": [2.65, 2.66, 2.66, 2.66, 2.68, 2.68, 2.69, 2.7, 2.71, 2.72, 2.77, 2.81]}, "guest_Voronoi_volume_A3": 13.9, "largest_move_of_the_host_A": 0.04, "guest_Bader_charge_e": 1.54, "guest_Hirshfeld_moment_muB": 0.0, "segregation_energy_eV": 0.2}, "PBEsol": {"guest_Hirshfeld_moment_muB": 0.0}, "RPBE": {"guest_Hirshfeld_moment_muB": 0.0}}, {"form": "in place of Rh, 3.3 Å from the plane", "such_places_per_nm2": 3.0, "r²SCAN": {"site_without_the_guest": {"neighbours": "12 Rh at a mean 2.71 Å", "Voronoi_volume_A3": 14.0}, "guest_to_neighbours_A": {"Rh": [2.66, 2.66, 2.66, 2.67, 2.67, 2.67, 2.68, 2.69, 2.69, 2.71, 2.78, 2.8]}, "guest_Voronoi_volume_A3": 13.8, "largest_move_of_the_host_A": 0.04, "guest_Bader_charge_e": 1.54, "guest_Hirshfeld_moment_muB": 0.0, "segregation_energy_eV": 0.21}}, {"form": "in place of Rh, 3.3 Å from the plane", "such_places_per_nm2": 3.0, "r²SCAN": {"site_without_the_guest": {"neighbours": "12 Rh at a mean 2.70 Å", "Voronoi_volume_A3": 13.9}, "guest_to_neighbours_A": {"Rh": [2.63, 2.63, 2.65, 2.67, 2.68, 2.68, 2.68, 2.68, 2.7, 2.72, 2.78, 2.81]}, "guest_Voronoi_volume_A3": 13.8, "largest_move_of_the_host_A": 0.06, "guest_Bader_charge_e": 1.54, "guest_Hirshfeld_moment_muB": 0.0, "segregation_energy_eV": 0.24}}, {"form": "in place of Rh, 3.3 Å from the plane", "such_places_per_nm2": 3.0, "r²SCAN": {"site_without_the_guest": {"neighbours": "12 Rh at a mean 2.70 Å", "Voronoi_volume_A3": 13.9}, "guest_to_neighbours_A": {"Rh": [2.64, 2.65, 2.66, 2.67, 2.67, 2.67, 2.69, 2.69, 2.7, 2.71, 2.77, 2.78]}, "guest_Voronoi_volume_A3": 13.8, "largest_move_of_the_host_A": 0.06, "guest_Bader_charge_e": 1.54, "guest_Hirshfeld_moment_muB": 0.0, "segregation_energy_eV": 0.26}}, {"form": "in place of Rh, 3.3 Å from the plane", "such_places_per_nm2": 3.0, "r²SCAN": {"site_without_the_guest": {"neighbours": "12 Rh at a mean 2.71 Å", "Voronoi_volume_A3": 14.0}, "guest_to_neighbours_A": {"Rh": [2.64, 2.66, 2.66, 2.67, 2.67, 2.68, 2.69, 2.71, 2.72, 2.75, 2.75, 2.78]}, "guest_Voronoi_volume_A3": 13.9, "largest_move_of_the_host_A": 0.04, "guest_Bader_charge_e": 1.54, "guest_Hirshfeld_moment_muB": 0.0, "segregation_energy_eV": 0.26}}, {"form": "in place of Rh, 3.4 Å from the plane (the tightest site)", "such_places_per_nm2": 1.0, "r²SCAN": {"site_without_the_guest": {"neighbours": "12 Rh at a mean 2.69 Å", "Voronoi_volume_A3": 13.7}, "guest_to_neighbours_A": {"Rh": [2.64, 2.64, 2.64, 2.66, 2.66, 2.67, 2.7, 2.7, 2.7, 2.71, 2.71, 2.72]}, "guest_Voronoi_volume_A3": 13.6, "largest_move_of_the_host_A": 0.03, "guest_Bader_charge_e": 1.53, "guest_Hirshfeld_moment_muB": 0.0, "segregation_energy_eV": 0.3}}, {"form": "in place of Rh, 1.0 Å from the plane (the roomiest site)", "such_places_per_nm2": 3.0, "r²SCAN": {"site_without_the_guest": {"neighbours": "3 Ti at a mean 2.71 Å and 9 Rh at a mean 2.72 Å", "Voronoi_volume_A3": 14.1}, "guest_off_that_site_A": 0.31, "guest_to_neighbours_A": {"Rh": [2.5, 2.51, 2.56, 2.58, 2.63, 2.71, 2.71, 2.72, 2.79], "Ti": [2.77, 2.99, 3.35]}, "guest_Voronoi_volume_A3": 14.0, "largest_move_of_the_host_A": 0.13, "guest_Hirshfeld_moment_muB": 0.0, "segregation_energy_eV": 1.55}}], "lowest_form": {"segregation_energy_eV": {"r²SCAN": 0.2, "PBEsol": 0.13, "RPBE": 0.15}, "agreement": "The methods agree on the sign. In r²SCAN, PBEsol and RPBE the guest prefers the bulk. They span 0.07 eV, or 35% of the largest."}, "cohesion": {"method": "The cell is parted between its two materials by 13 Å of vacuum, with a dipole correction, and relaxed. The change in the work of separation is the guest's energy on the faces less that in its lowest form at the interface (Rice and Wang's measure), so a positive one strengthens it and a negative one embrittles it. This is ideal brittle parting, with no plasticity, and it matters only as far as the guest gathers there. r²SCAN relaxed 2 of the potential's forms on the faces. The two materials stay joined at the cell's second interface.", "lab_check": "This sort missed its lab check, of the sign of a guest's effect on adhesion. With the guest in the lowest form that counted on either face, r²SCAN (in some cases r²SCAN+rVV10) had the right sign in 12 of 13 cases where it lowers a measured adhesion, and in 6 of 11 where it raises one (3 of 11 before we found values on oxides' faces unsound, and stopped counting them). With the guest kept on the wire's face those were 9 of 13 and 9 of 11. Most of the measurements are loose, and a bare face can be far more reactive than a real one.", "doubts": ["Some of these results are doubtful; see the notes after them."], "with_the_guest_on_the_face_of_the_wire": {"form": "in place of Rh, 2.1 Å beneath the outermost plane of the face of Rh", "r²SCAN": {"site_without_the_guest": {"neighbours": "12 Rh at a mean 2.68 Å", "Voronoi_volume_A3": 13.6}, "guest_to_neighbours_A": {"Rh": [2.58, 2.59, 2.59, 2.66, 2.67, 2.67, 2.67, 2.67, 2.67, 2.74, 2.74, 2.74]}, "guest_Voronoi_volume_A3": 13.4, "largest_move_of_the_host_A": 0.02, "guest_Bader_charge_e": 1.56, "guest_Hirshfeld_moment_muB": 0.02, "change_in_work_function_eV": -0.04, "segregation_energy_eV": -0.3}, "PBEsol": {"guest_Hirshfeld_moment_muB": 0.0}, "RPBE": {"guest_Hirshfeld_moment_muB": 0.0}, "change_in_work_of_separation_eV_per_guest": {"r²SCAN": -0.5, "PBEsol": -0.39, "RPBE": -0.42}}, "with_the_guest_on_the_face_of_the_other_material": {"form": "added, 1.9 Å beyond the outermost plane of the face of Ti", "r²SCAN": {"guest_to_neighbours_A": {"Ti": [2.32]}, "largest_move_of_the_host_A": 0.45, "guest_Hirshfeld_moment_muB": 1.56, "change_in_work_function_eV": -0.42}, "PBEsol": {"guest_Hirshfeld_moment_muB": 1.41}, "RPBE": {"guest_Hirshfeld_moment_muB": 1.56}}, "notes_on_the_results": {"doubts": ["In r²SCAN, PBEsol and RPBE, on the faces, the cell without the guest is magnetic, and the guest can change its moments.", "The clean Rh parts more easily within itself, so this isn't where the joint would break, and its own atoms may also gain by staying on the other face."]}}, "structure": {"about": "The lowest form at the interface, relaxed in r²SCAN, in Å, from the guest outwards. The interface is normal to z.", "cell": [[10.749, 0.0, 0.0], [-5.375, 9.309, 0.0], [-5.375, 3.103, 22.149]], "atoms": "Ti 0.00 0.00 0.00; Rh -1.31 2.30 -0.02; Rh -2.66 -0.05 -0.05; Rh 2.66 0.02 -0.05; Rh 1.34 -2.30 -0.02; Rh -1.31 0.77 -2.21; Rh 0.01 -1.54 -2.20; Rh -1.32 -2.34 -0.02; Rh 1.34 0.78 -2.21; Rh 1.37 2.34 -0.03; Rh 1.31 -0.71 2.28; Rh 0.04 1.59 2.27; Rh -1.41 -0.86 2.27; Rh -2.61 1.46 2.23; Rh -2.66 -1.57 -2.22; Rh 0.02 3.10 -2.22; Rh 2.69 -1.54 -2.22; Rh 0.02 -3.10 2.30; Rh 2.73 1.62 2.22; Ti -0.70 0.27 4.30; Rh -3.97 2.33 -0.05; Rh 4.02 -0.68 2.14; Rh 2.68 -3.01 2.27; Rh 4.02 -2.30 -0.05; Rh -3.99 0.77 -2.23; Rh 0.04 -4.64 -0.02; Rh -2.65 3.10 -2.22; Rh 0.01 4.65 -0.02; Rh -1.30 3.85 2.27; Rh -1.31 -3.89 -2.22; Rh -1.30 -0.79 -4.41; Rh 1.36 -3.87 -2.22; Rh 1.37 -0.77 -4.40; Rh 0.03 1.55 -4.41; Rh 2.71 3.10 -2.23; Rh 1.33 3.87 2.27; Rh 4.04 0.78 -2.23; Rh -4.09 -0.86 2.15; Rh -2.71 -3.19 2.27; Ti 2.09 0.87 4.34; Ti 1.31 -1.99 4.34; Ti -1.56 -2.57 4.34; Rh -5.35 0.00 -0.08; Rh 2.71 -4.63 -0.01; Ti 0.03 3.11 4.39; Rh -2.66 1.55 -4.43; Rh 0.02 -3.12 -4.43; Rh 2.72 1.57 -4.43; Ti -3.59 -0.35 4.32; Ti -2.94 2.46 4.32; Rh -5.26 1.52 2.13; Rh -3.92 3.87 2.26; Rh -4.00 -0.79 -4.39; Rh -2.66 -3.10 -4.40; Rh -1.32 3.87 -4.41; Rh 4.04 -0.78 -4.39; Rh 4.05 -3.88 -2.22; Rh 2.69 -3.11 -4.41; Rh 1.36 3.88 -4.41; Rh 5.39 -1.56 -2.23; Ti 4.23 -1.33 4.31; Rh 5.30 -3.12 2.22; Rh -5.34 3.11 -2.22; Rh 0.04 0.01 -6.61; Ti -0.35 -1.41 6.59; Ti 0.47 1.43 6.63; Ti -2.04 5.17 4.30; Rh -6.67 2.33 -0.05; Ti -2.39 0.73 6.61; Rh -2.63 -0.03 -6.58; Rh -5.34 1.56 -4.40; Ti 2.55 -0.72 6.58; Rh -4.01 3.87 -4.41; Rh -1.30 2.31 -6.61; Rh 2.72 0.04 -6.58; Rh 1.36 -2.31 -6.61; Rh -1.33 -2.34 -6.61; Rh 6.74 -2.37 -0.05; Rh 1.37 2.35 -6.61; Ti -5.91 1.70 4.30; Rh 5.38 -3.11 -4.40; Ti -3.28 -2.12 6.58; Ti 1.70 -3.61 6.59; Ti -1.64 3.56 6.63; Rh -6.60 3.84 2.26; Ti 1.27 4.33 6.63; Rh -3.98 2.30 -6.58; Ti -5.01 4.55 4.32; Rh 4.02 -2.34 -6.58; Rh 0.04 -4.65 -6.61; Rh 4.06 2.36 -6.58; Rh 6.74 -3.90 -2.21; Ti 6.34 -3.29 4.31; Ti -5.34 0.01 6.55; Ti -4.53 2.84 6.57; Rh 5.40 0.00 -6.54; Rh 2.71 -4.68 -6.61; Ti 4.57 -2.91 6.60; Rh -6.69 3.89 -4.41; Ti -0.78 0.26 8.94; Rh -1.27 0.69 -8.90; Rh 0.01 -1.59 -8.90; Rh 1.45 0.85 -8.89; Ti 2.14 0.92 8.91; Ti 1.30 -1.92 8.94; Rh -8.02 4.64 -0.02; Rh 2.65 -1.47 -8.86; Rh -2.70 -1.64 -8.86; Rh 0.03 3.10 -8.92; Ti -1.63 -2.59 8.94; Ti 0.03 3.10 8.97; Ti -3.67 -0.46 8.89; Rh -3.98 0.67 -8.77; Ti -2.92 2.37 8.91; Rh 6.70 -2.34 -6.58; Rh 5.38 -4.66 -6.61; Rh 4.13 0.85 -8.77; Rh -2.64 3.00 -8.89; Ti -7.89 3.87 4.30; Rh 1.35 -3.85 -8.90; Rh -1.28 -3.88 -8.90; Rh 2.76 3.18 -8.90; Ti 4.17 -1.22 8.89; Ti -7.44 2.19 6.61; Rh 5.30 -1.53 -8.77; Rh 3.96 -3.88 -8.90; Ti -4.51 -3.29 8.91; Ti -2.03 5.22 8.94; Ti -6.61 5.02 6.58; Ti -5.78 1.68 8.89; Rh -5.25 3.11 -8.86; Ti 0.78 -0.27 -10.93; Ti -2.03 -0.84 -10.95; Ti -4.96 4.51 8.94; Ti -1.24 1.99 -10.96; Ti 1.62 2.56 -10.96; Rh 8.06 -4.64 -6.61; Ti 0.03 -3.10 -11.01; Ti 3.65 0.35 -10.94; Ti 3.01 -2.45 -10.95; Rh 6.65 -3.85 -8.89; Ti -4.16 1.34 -10.94; Ti 2.10 -5.17 -10.93; Ti -7.86 3.83 8.94; Ti 5.97 -1.70 -10.94; Ti 5.08 -4.55 -10.96; Ti 7.95 -3.87 -10.93; Ti 9.84 -6.01 -10.95"}, "run_times": ["relaxations with the learned potential PET-MAD, which propose the guest's sites, 3 runs (108 to 148 atoms): 91 to 463 s each on 16 vCPUs (AMD EPYC).", "r²SCAN relaxation, 13 runs (108 to 148 atoms): 90 to 1,075 s each on 8 vCPUs (AMD EPYC, AMD EPYC 9755, Intel Xeon).", "r²SCAN single point, with a search for lower electronic states, in the DFT code, 3 runs (108 to 148 atoms): 33 to 48 s each on one H200.", "PBEsol stresses of the perfect crystal, for its lattice, in the DFT code (1 atoms): 6 s on 16 vCPUs (AMD EPYC).", "PBEsol single point, with a search for lower electronic states, in the DFT code, 2 runs (108 atoms): 144 to 244 s each on 8 vCPUs (AMD EPYC).", "RPBE stresses of the perfect crystal, for its lattice, in the DFT code (1 atoms): 5 s on 16 vCPUs (AMD EPYC).", "RPBE single point, with a search for lower electronic states, in the DFT code, 2 runs (108 atoms): 247 to 356 s each on 8 vCPUs (AMD EPYC).", "r²SCAN single point, with a search for lower electronic states, in the DFT code, 8 runs (148 atoms): 1,317 to 3,298 s each on 16 vCPUs (AMD EPYC, AMD EPYC 9755, Intel Xeon).", "PBEsol single point, with a search for lower electronic states, in the DFT code, 2 runs (148 atoms): 645 to 2,052 s each on 16 vCPUs (Intel Xeon).", "RPBE single point, with a search for lower electronic states, in the DFT code, 2 runs (148 atoms): 854 to 1,111 s each on 16 vCPUs (AMD EPYC, Intel Xeon).", "r²SCAN relaxation (148 atoms): 29 s on one H200.", "r²SCAN relaxation, 4 runs (148 to 149 atoms): 1,185 to 3,436 s each on 16 vCPUs (AMD EPYC, Intel Xeon).", "r²SCAN single point, with a search for lower electronic states, in the DFT code, 3 runs (148 to 149 atoms): 54 to 176 s each on one H100.", "r²SCAN relaxation (149 atoms): 53 s on one H100.", "PBEsol single point, with a search for lower electronic states, in the DFT code, 3 runs (148 to 149 atoms): 43 to 124 s each on one H100.", "RPBE single point, with a search for lower electronic states, in the DFT code, 3 runs (148 to 149 atoms): 30 to 119 s each on one H100."]}